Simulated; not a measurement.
{"property": "capture of carriers at a defect's level", "host": "monoclinic HfO₂", "formula": "HfO2", "space_group": "P2_1/c", "defect": "S on a site of O next to Si on a site of Hf", "symbol": "S_O–Si_Hf", "level": "(-1/-2)", "lies_on": "site 1 of O's 2 kinds (4 Hf at a mean 2.20 Å in the crystal)", "method": "Every value is calculated by DFT, and not measured, in our plane-wave PAW DFT code. Each is under its method's name: the screened hybrid HSE06; DD-r²SCAN, which is r²SCAN with a share of 1/ε∞ = 0.22 of unscreened exact exchange; the middle-range hybrid HISS; or plain r²SCAN, whose gap is too narrow. The cell has 144 sites, on r²SCAN's lattice, with one mean-value k-point and smooth cutoffs centred on 510 eV (HSE06 and HISS) and 540 eV (DD-r²SCAN and r²SCAN). Each charge's start came from a search of many sites, shapes and spins in r²SCAN and HSE06, on an earlier build. HSE06 relaxed those starts. To find two states that a downhill path joins, one charge's structure is then given the other charge and relaxed. Each method relaxed both states at those spins, and followed each along the line through the minima, with closed shells kept unpolarised. Lower electronic states were searched for at both minima's structures, and not at the other points. The points take a looser SCF tolerance than the default, which moved a test's energy by under 0.2 meV. Where the carrier leaves its orbital on the defect, the difference of the two curves is extended as a straight line. Levels have Kumagai and Oba's correction (Phys. Rev. B 89, 195205), and count from that method's own band edges. The ions beyond the cell are added, as a second vibration that a point charge displaces, to the relaxation energies, Huang–Rhys factors, light, barriers and cross-sections. Cross-sections follow Alkauskas, Yan and Van de Walle (Phys. Rev. B 90, 075202), on each method's anharmonic curves. All take HSE06's electron–phonon coupling with the bands within 26 meV of the edge, uncorrected for the cell's charge, and a point charge's Sommerfeld factor at HSE06's harmonic mean mass. That analysis is by our own code. There is no spin–orbit coupling, dispersion term, vibrational entropy or narrowing of the gap by vibrations.", "lab_check": {"result": "This kind missed most of the marks that were set before it was compared with measurements. Only its levels passed. The figures are HSE06's, mostly for Si, Ge and GaN, and no gate oxide or silicon nitride was checked.", "levels": "Passed in HSE06 and DD-r²SCAN, and missed in the other two. 55 of 57 were found, and missed by 0.13 eV on average (10% of the gap), and by up to 0.67. DD-r²SCAN's missed by 0.13, HISS's by 0.18 and r²SCAN's by 0.28. Differences within a host missed by 0.14 eV, which is 90% of their mean size, though those over 0.2 eV had the right sign in 93% of pairs. The only three in oxides (Ga₂O₃ and ZnO) were all about 0.4 eV too shallow (34 to 71% of their depth). HSE06's gaps of GaN and AlN are 8% too narrow, and the other hybrids' 5 to 16% too wide. Oxides' gaps may be further off.", "relaxation_energies": "Missed. 20 were too large by 0.17 eV on average (53% of the measured mean), as an offset and not a factor, and the other hybrids' were larger still. In GaN about 0.07 eV of that comes from how the measured ones are defined. Changes within a host were good to 28%, and those over 0.1 eV had the right sign in 96% of pairs. Ten phonon energies were 37% too low, largely as they leave out the ions beyond the cell.", "light": "Missed. All 16 energies were too low, by 0.45 eV on average (17%; DD-r²SCAN's missed by 12% and HISS's by 11%) and by up to 1.3 in ZnO, though changes over 0.2 eV within a host all had the right sign. Ten widths in GaN were within 11% on average, but their order was unreliable.", "cross_sections": "Missed badly. 30 of 44 got a value. The 16 that release under three times their relaxation energy were off by a median factor of 10, and by up to 10⁵. The other 14 were off by a median factor of about 6,000, and by up to 10¹⁰ or more, nearly all too low, as were all 7 at attractive centres.", "barriers": "Missed. The cross-sections' own had a value for only 11, which missed by 0.02 eV on average, or as much as their size. Of the 16 classical barriers on the curves, 8 were under 0.1 eV, and the rest were 0.12 to 2.3 eV. So a high barrier or a small cross-section here doesn't show that the real capture is slow."}, "known_error": "A random sample, of 69 levels of 25 defects, was repeated in HSE06 in a cell about twice as large, at one k-point. In gaps over 2 eV the levels moved by 0.3% of the gap on average, the relaxation energies by 1.5% of their mean and the barriers by 5% of theirs. In narrower gaps those were 1.3%, 7% and 27%, the last mostly in a few cases. Cross-sections typically moved under twofold, but at worst by over 10⁵ (in Ge). By the later, fuller set of those repeats, about one in nine distances between the minima, and one in seven Huang–Rhys factors, moved by 10% or more. Searching 26 crossings in all coordinates changed their barriers by about 20% of their mean, and lowered 5 by over 0.1 eV. In a small cell, VASP's HSE06 repeated 172 sums of the two relaxation energies to 0.3% of their mean in the wider gaps, and to 0.5% in the narrower. In one more it ended in another electronic state, and was 55% higher. A barrier that rests on an extended curve is rough. Searching 61 defects again, with three times the random moves, found a lower state at 7 of their 183 stable charges (4%).", "definitions": "Q is the mass-weighted distance along the straight line from the higher charge's minimum (x = 0) to the lower's (x = 1). A charge's relaxation energy is its energy at the other's structure above its own minimum. Its phonon energy is from the cell's curvature along Q about that minimum, and its Huang–Rhys factor counts the phonons in its relaxation. A barrier on the curves is the least classical energy at which the two states meet, with the carrier at its band's edge. Tunnelling or a crossing off the line can make a real activation energy far lower, and a repulsive centre's field adds to it. Marcus's is (released − λ)²/4λ, for the mean relaxation energy λ, where the two are within twofold. A capture is inverted if it releases more than the final charge's relaxation energy. Light's energies are vertical ones, between the level and that band's edge. They're given where they lie in the gap and both charges keep the carrier on the defect, and don't show that it glows. A width is at half height, for a Gaussian. It takes one vibration along the line for all those in the cell, and so is narrower than they would give wherever soft and stiff ones both take part. A cross-section is for direct capture by many phonons alone, into one final structure, and is the coefficient over √(3kT/m), with the density-of-states mass. It leaves out capture through excited or hydrogen-like states, other vibrations, Auger capture and light, so a real one can be far larger. The carrier is taken to be in its band, though many oxides trap holes by themselves. A host's atom between the sites, with an empty site beside it, has sometimes just swung aside by about 1 Å, with its bonds whole. A small v is a vacancy.", "notes_with_values_in_HSE06_unless_they_name_another_method": ["In this host HSE06 traps a hole with no defect, about 0.11 eV from its band's edge. So a defect binds one only by as much as its level is deeper than that.", "Some of these results are doubtful; see the notes after them."], "band_gap_eV": {"HSE06": 5.72, "DD-r²SCAN": 6.58, "HISS": 6.58, "r²SCAN": 4.59}, "level_above_valence_band_eV": {"HSE06": 5.6, "DD-r²SCAN": 6.22, "HISS": 6.42, "r²SCAN": 4.77}, "distance_between_the_minima_u½Å": {"HSE06": 3.84, "DD-r²SCAN": 3.93, "HISS": 4.02, "r²SCAN": 1.97}, "longest_move_of_an_atom_Å": {"HSE06": 0.36, "DD-r²SCAN": 0.34, "HISS": 0.35, "r²SCAN": 0.12}, "part_of_each_relaxation_energy_from_ions_beyond_the_cell_eV": 0.28, "states": [{"charge": -1, "net_spin_μB": 1, "structure_in_HSE06": "One Si lies 0.67 Å from a 7-fold site of Hf, with 3 O at 1.66 to 1.70 Å and 1 S at 2.26 Å. One S lies 0.38 Å from a 4-fold site of O, with 1 Si at 2.26 Å, 3 Hf at 2.47 to 2.50 Å and 8 O at 2.73 to 3.05 Å. Those two atoms are 2.26 Å apart. Only an atom's twelve nearest neighbours are counted, and others may be as near as the last.", "relaxation_energy_eV": {"HSE06": 1.32, "DD-r²SCAN": 1.41, "HISS": 1.52, "r²SCAN": 0.6}, "phonon_energy_meV": {"HSE06": 24, "DD-r²SCAN": 25, "HISS": 25, "r²SCAN": 26}, "Huang_Rhys_factor": {"HSE06": 46.0, "DD-r²SCAN": 49.0, "HISS": 52.0, "r²SCAN": 16.0}}, {"charge": -2, "net_spin_μB": 0, "structure_in_HSE06": "One Si lies 0.64 Å from a 7-fold site of Hf, with 3 O at 1.69 to 1.81 Å and 1 S at 2.37 Å. One S lies 0.34 Å from a 4-fold site of O, with 1 Si at 2.37 Å, 3 Hf at 2.45 to 2.47 Å and 8 O at 2.73 to 3.03 Å. Those two atoms are 2.37 Å apart. Only an atom's twelve nearest neighbours are counted, and others may be as near as the last.", "relaxation_is_a_rough_one_from_an_extended_curve_in": "r²SCAN", "relaxation_energy_eV": {"HSE06": 0.65, "DD-r²SCAN": 0.72, "HISS": 0.78, "r²SCAN": 0.48}, "phonon_energy_meV": {"HSE06": 21, "DD-r²SCAN": 22, "HISS": 23, "r²SCAN": 23}, "Huang_Rhys_factor": {"HSE06": 21.0, "DD-r²SCAN": 23.0, "HISS": 25.0, "r²SCAN": 12.0}}], "electron_capture": {"reaction": "S_O–Si_Hf(-1) + e⁻ → S_O–Si_Hf(-2)", "centre": "repulsive", "energy_released_eV": {"HSE06": 0.12, "DD-r²SCAN": 0.36, "HISS": 0.16, "r²SCAN": -0.18}, "barrier_on_the_curves_eV": {"DD-r²SCAN": 0.08}, "Marcus's_barrier_eV": {"DD-r²SCAN": 0.12, "HISS": 0.21, "r²SCAN": 0.24}, "absorbed_light_that_frees_the_carrier_eV": {"HSE06": 1.44, "DD-r²SCAN": 1.77, "HISS": 1.67, "r²SCAN": 0.42}, "direct_multiphonon_cross_section_at_300_K_cm²": {"HSE06": 8.4e-18, "DD-r²SCAN": 4.1e-16, "HISS": 2.3e-18}, "its_range_among_the_hybrids_in_decades": 2.3, "in_HSE06": {"coupling_eV_per_u½Å": 0.095, "coupling_taken_at": "S_O–Si_Hf(-2)", "Sommerfeld_factor_at_300_K": 0.009, "coefficient_at_300_K_cm³_per_s": 7.9e-11, "cross_section_cm²": {"150 K": 4.3e-20, "450 K": 7.8e-17}, "its_activation_energy_near_300_K_eV": 0.16}}, "hole_capture": {"reaction": "S_O–Si_Hf(-2) + h⁺ → S_O–Si_Hf(-1)", "centre": "attractive", "energy_released_eV": {"HSE06": 5.6, "DD-r²SCAN": 6.22, "HISS": 6.42, "r²SCAN": 4.77}, "barrier_on_the_curves_eV": {"HSE06": "over 2.5", "DD-r²SCAN": "over 2.5", "HISS": "over 2.5", "r²SCAN": "over 2.5"}, "Marcus's_barrier_eV": {"DD-r²SCAN": "over 2.5", "HISS": "over 2.5", "r²SCAN": "over 2.5"}, "emitted_light_eV": {"HSE06": 4.28, "DD-r²SCAN": 4.81, "HISS": 4.9, "r²SCAN": 4.17}, "its_width_at_0_K_eV": {"HSE06": 0.55, "DD-r²SCAN": 0.57, "HISS": 0.58, "r²SCAN": 0.43}, "doubts_on_the_cross_section": "In HSE06 the capture releases over three times its relaxation energy, where one vibration gives far too little, and other routes usually take over. An attractive centre often captures much faster through its hydrogen-like states.", "direct_multiphonon_cross_section_at_300_K_cm²": {"HSE06": "under 1e-24", "DD-r²SCAN": "under 1e-24", "HISS": "under 1e-24"}, "in_HSE06": {"coupling_eV_per_u½Å": 0.01, "coupling_taken_at": "S_O–Si_Hf(-1)", "Sommerfeld_factor_at_300_K": 30.0}}, "agreement_between_methods": {"the_level_lies": {"in the gap's upper half": "HSE06, DD-r²SCAN and HISS", "outside the gap": "r²SCAN"}, "the_lower_barrier_on_the_curves_is": {"the electron's": "HSE06, DD-r²SCAN, HISS and r²SCAN"}, "the_electron's_capture_is": {"not inverted": "HSE06, DD-r²SCAN, HISS and r²SCAN"}, "the_hole's_capture_is": {"inverted": "HSE06, DD-r²SCAN, HISS and r²SCAN"}, "range_of_λ_among_the_hybrids_as_percent_of_its_mean": 15}, "atoms_in_HSE06": {"orbital_that_takes_the_carrier": "By Löwdin's projections at x = 0.5 and one k-point, which can make like atoms differ, it has 41% on Si1 (mostly s), 6% on S1 (mostly p), 6% on Hf1 (mostly d), 6% on Hf3 (mostly d) and 5% on Hf5 (mostly d), and 4% on the half of the atoms that is furthest from the defect.", "bonds_and_near_distances_that_change_most_Å_from_-1_to_-2": ["O2–Si1 1.682 → 1.810", "Si1–S1 2.257 → 2.370", "Hf5–O7 2.215 → 2.293", "Hf6–O5 2.151 → 2.074", "Hf5–O8 2.096 → 2.171", "Hf4–O1 2.104 → 2.034"], "columns": "atom | place at x = 0, in Å from the defect's middle | move to x = 1, in Å | moments at x = 0 and 1, in μB | Bader charges likewise", "nearest_atoms": ["Si1 | 0.52 0.69 0.72 | -0.13 0.19 0.00 | 0.35 0.00 | 2.65 2.01", "S1 | -0.52 -0.69 -0.72 | -0.01 -0.03 -0.04 | 0.15 0.00 | -1.25 -1.19", "O1 | 1.10 1.96 -0.18 | 0.15 -0.02 -0.10 | 0.04 0.00 | -1.55 -1.53", "O2 | 1.77 -0.43 0.81 | -0.10 0.05 0.02 | 0.01 0.00 | -1.53 -1.49", "O3 | 0.74 1.22 2.32 | 0.03 0.07 0.06 | 0.05 0.00 | -1.53 -1.53", "Hf1 | -1.92 0.16 -2.57 | 0.01 -0.01 -0.02 | 0.04 0.00 | 2.68 2.66", "Hf2 | -2.36 -2.08 0.18 | 0.00 0.02 0.00 | 0.04 0.00 | 2.69 2.68", "Hf3 | 0.36 -2.55 -2.15 | -0.01 0.00 -0.01 | 0.07 0.00 | 2.68 2.67", "O4 | -1.40 1.81 -1.34 | -0.01 0.00 -0.09 | 0.01 0.00 | -1.36 -1.36", "O5 | -1.81 1.75 1.66 | -0.26 0.11 0.21 | 0.04 0.00 | -1.38 -1.38", "O6 | -1.36 -1.19 1.87 | -0.01 0.04 0.02 | 0.01 0.00 | -1.35 -1.35", "Hf4 | 2.83 3.12 0.10 | 0.03 0.01 -0.02 | 0.01 0.00 | 2.76 2.75", "Hf5 | -2.27 3.04 0.11 | 0.09 -0.10 0.03 | 0.01 0.00 | 2.77 2.71", "Hf6 | -2.73 0.10 2.70 | -0.03 0.00 0.05 | 0.01 0.00 | 2.78 2.77", "O7 | -3.14 3.86 -1.76 | 0.02 -0.01 0.01 | 0.00 0.00 | -1.36 -1.35", "O8 | -3.48 4.59 0.83 | 0.03 -0.03 0.00 | 0.00 0.00 | -1.36 -1.36"]}, "curves_in_HSE06": {"columns": "x | Q in u½Å | the cell's energy in eV above its own minimum, of S_O–Si_Hf(-1) | of S_O–Si_Hf(-2). Brackets mark a point that the curve leaves out, as one charge's electrons are changing their state there or before it, and a dash one that wasn't obtained.", "points": ["-1.43 | -5.48 | 2.625 | –", "-1.09 | -4.18 | 1.430 | (1.860)", "-0.74 | -2.86 | 0.626 | (1.088)", "-0.37 | -1.43 | 0.148 | (0.613)", "0.00 | 0.00 | 0.000 | 0.364", "0.25 | 0.96 | 0.062 | 0.247", "0.50 | 1.92 | 0.251 | 0.135", "0.75 | 2.88 | 0.572 | 0.041", "1.00 | 3.84 | 1.038 | 0.000", "1.48 | 5.69 | 2.393 | 0.231", "1.76 | 6.73 | 3.447 | 0.626", "2.09 | 8.00 | 4.996 | 1.418", "2.42 | 9.29 | 6.852 | 2.612"]}, "host_crystal": {"primitive_cell_Å": ["5.1136 0.0000 -0.0068", "0.0000 5.1816 0.0000", "-0.8647 0.0000 5.2237"], "supercell_matrix": [[-1, 2, -1], [1, 2, 1], [2, -1, -1]], "nearest_image_Å": 12.4, "means_over_directions_in_r²SCAN": {"optical_permittivity": 4.55, "static_permittivity": 17.6, "mean_longitudinal_optical_phonon_meV": 83}, "masses_of_one_band_and_valley_in_HSE06": {"electron": {"density_of_states": 1.6, "harmonic_mean": 1.3}, "hole": {"density_of_states": 3.1, "harmonic_mean": 2.7}}}, "notes_on_the_results": {"notes_with_values_in_HSE06_unless_they_name_another_method": ["S_O–Si_Hf(-1) is never the lowest charge (a negative U), by at least 0.09 eV: 0 and -2 are equal at 5.37 eV from the valence band's edge.", "This S_O–Si_Hf(-2) lies 0.31 eV above the lowest that was found at that charge, and so is metastable. The level between the two charges' lowest states is at 5.29 eV from the valence band's edge.", "At the other charge's structure S_O–Si_Hf(-2) has a lower electronic state than the one whose values are given: by 0.07 eV in DD-r²SCAN (net spin 0 μB) and 0.07 eV in HISS (net spin 0 μB).", "In r²SCAN an atom ended over 0.25 Å from its start, so the values are for another structure than HSE06's.", "In r²SCAN the level lies outside the gap, so one of the two charges would give up its carrier to a band."]}, "run_times": ["HSE06 relaxation and search for lower electronic states in our DFT code, 4 runs (144 atoms): 31 to 56 s each on one H100.", "HSE06 in our DFT code: both charges' relaxations, the points of both curves, and the searches for lower electronic states (144 atoms): 276 s on one H100.", "HSE06 relaxation of the perfect supercell, and band edges in the primitive cell, in our DFT code (144 atoms): 19 s on one H200.", "HSE06 electron–phonon couplings with the band edges in our DFT code (144 atoms): 163 s on one H100.", "DD-r²SCAN in our DFT code: both charges' relaxations, the points of both curves, and the searches for lower electronic states (144 atoms): 348 s on one H100.", "DD-r²SCAN relaxation of the perfect supercell, and band edges in the primitive cell, in our DFT code (144 atoms): 17 s on one H200.", "HISS in our DFT code: both charges' relaxations, the points of both curves, and the searches for lower electronic states (144 atoms): 330 s on one H100.", "HISS relaxation of the perfect supercell, and band edges in the primitive cell, in our DFT code (144 atoms): 49 s on one H200.", "r²SCAN in our DFT code: both charges' relaxations, the points of both curves, and the searches for lower electronic states (144 atoms): 1,701 s on 32 vCPUs (Intel Xeon 6975P-C).", "r²SCAN relaxation of the perfect supercell, and band edges in the primitive cell, in our DFT code (144 atoms): 20 s on 32 vCPUs (AMD EPYC)."]}